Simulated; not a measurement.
{"formula": "K4Tm3ScSe8", "space_group": "R-3m", "property": "relaxed structure and formation energy", "method": {"name": "r²SCAN+rVV10", "program": "our DFT code"}, "notes": ["A learned potential took the relaxation's first steps, and DFT finished it. No distortion of lower symmetry was looked for, except any that an order of spins or orbitals brings, so the crystal may be unstable against one.", "The hull is built from a list of measured and predicted phases of these elements, in the same method. Most of those were relaxed by a learned potential and then loosely by DFT, which in a few left the potential's cell as it was.", "A label such as K1 counts that element's sites, in the structure's order.", "The formation energy is relative to bcc K, hcp Tm (taken without spin, though weak 5d moments would lower that metal by about 25 meV per atom in r²SCAN with 4f frozen), hcp Sc (ferromagnetic in r²SCAN+rVV10, unlike the real metal; the moments lower that metal by about 40 meV per Sc atom) and trigonal Se.", "Our list of phases has no other structure of this formula, so none was compared.", "Tm is calculated as trivalent, with its 4f electrons held in the core, so their moment and levels are left out. Its PAW file is pslibrary's, regenerated with an added f projector that was set by agreement with VASP.", "Holding 4f in the core leaves false steps in formation energy from one lanthanide to the next. The energy above the hull mostly cancels these steps. A frozen 4f shell overstates the lanthanides' contraction. In our r²SCAN tests against measured cells, insulators' volumes were typically 2% too large with Pr or Nd and 1 to 2% too small with Dy to Tm, against 0.5% too large with Y, La or Lu. Tm's empty 4f level may really lie below the conduction band, and narrow the gap.", "The gap in r²SCAN+rVV10 is usually too narrow, unless a real 4f level lies inside it."], "caution": "Some of these results are doubtful; see the notes after them.", "values": {"formation_energy_eV_per_atom": -2.005, "energy_above_hull_meV_per_atom": 4, "band_gap_eV": 2.05, "density_g_per_cm3": 5.12, "volume_Å3_per_atom": 27.15, "magnetic_order_without_4f_moments": "none", "dimensions_of_bonding": 3, "is_polar": false, "nearest_neighbours_Å": {"Sc–Se": 2.76, "Tm–Se": 2.82, "K–Se": 3.23}, "neighbours": {"K1": "6 Se at 3.29 Å [KSe₆ octahedron, angles 79 to 101°]", "K2": "6 Se (2 at 3.23 and 4 at 3.24 Å) [KSe₆ octahedron, angles 76 to 104°]", "Tm": "6 Se (2 at 2.82 and 4 at 2.83 Å) [TmSe₆ octahedron, angles 85 to 95°]", "Sc": "6 Se at 2.76 Å [ScSe₆ octahedron]", "Se1": "3 Tm at 2.82 Å and 3 K at 3.23 Å", "Se2": "1 Sc at 2.76 Å, 2 Tm at 2.83 Å and 3 K (2 at 3.24 and 1 at 3.29 Å)"}, "lowest_mixture_of_other_formulas": [{"formula": "KTmSe2", "space_group": "R-3m", "share_of_atoms": 0.75, "formation_energy_eV_per_atom": -2.048, "structure_is_by_analogy": true}, {"formula": "KScSe2", "space_group": "R-3m", "share_of_atoms": 0.25, "formation_energy_eV_per_atom": -1.891, "structure_is_by_analogy": true}], "energy_above_that_mixture_meV_per_atom": 4}, "structure": {"cell": {"a": 8.159, "c": 22.611}, "sites": [["K", "3a", 0, 0, 0], ["K", "9e", 0.5, 0, 0], ["Tm", "9d", 0.5, 0, 0.5], ["Sc", "3b", 0, 0, 0.5], ["Se", "6c", 0, 0, 0.2353], ["Se", "18h", 0.1631, 0.8369, 0.5673]], "relaxed_in": "r²SCAN+rVV10", "before_relaxation": {"source": "a calculated one from the Alexandria database", "space_group": "R-3m", "cell": {"a": 8.254, "c": 22.976}, "sites": [["K", "3a", 0, 0, 0], ["K", "9e", 0.5, 0, 0], ["Tm", "9d", 0.5, 0, 0.5], ["Sc", "3b", 0, 0, 0.5], ["Se", "6c", 0, 0, 0.2347], ["Se", "18h", 0.1628, 0.8372, 0.5666]]}}, "notes_on_the_results": {"notes": ["Through its 6 Se, Tm shares edges with 4 Tm and 2 Sc. Through its 6 Se, Sc shares edges with 6 Tm. That count leaves out K.", "No moments survive from a start with parallel spins.", "Whether the band gap is direct is left open, since the calculated cell is nearly 4 copies of a smaller one, whose bands it folds together."], "on_the_method": {"known_error": "On compounds with a large volume per atom in our tests, it missed measured formation enthalpies by 0.06 eV per atom and volumes by 1.7% on average. Its competing phases and elements may have used any of our builds. Put on one zero, their energies agreed within 0.13 meV per atom in nine of ten, but about one magnetic run in fifty ended in another state."}}, "run_times": {"relaxation_and_ground_state": ["The learned potential PET-OMat, first guess at the structure, which DFT may not use (16 atoms): 13 s on 4 vCPUs (AMD EPYC).", "Our DFT code, r²SCAN+rVV10 single point, 2 runs (16 atoms): 19 s (25 k-points, spin-polarised) and 26 s (108 k-points) on 4 vCPUs (Intel Xeon).", "Our DFT code, r²SCAN+rVV10 relaxation (16 atoms, 25 k-points, 5 steps): 10 s on 16 vCPUs (Intel Xeon).", "Our DFT code, r²SCAN+rVV10 single point with band energies (16 atoms, 25 k-points, bands at 35 k-points): 17 s on 16 vCPUs (Intel Xeon).", "Our DFT code, r²SCAN+rVV10 single point with band energies (16 atoms, 25 k-points, bands at 3 k-points): 18 s on 4 vCPUs (Intel Xeon).", "Together these used 12 vCPU-minutes."]}}